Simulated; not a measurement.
{"formula": "Li4Au2PbGe", "space_group": "P-4m2", "property": "band gap", "method": {"name": "HSE06, without phonons or spin–orbit coupling", "program": "dft", "known_error": "In our tests HSE06 closed several narrow gaps, of up to 0.3 eV, and an optical one of 0.75 eV. A zero can also be false where the real crystal has a lower symmetry."}, "values": {"band_gap_eV": 0.0, "band_gap_with_spin_orbit_eV": null}, "structure": {"cell": {"a": 4.427, "c": 6.726}, "sites": [["Li", "1a", 0, 0, 0], ["Li", "1c", 0.5, 0.5, 0.5], ["Li", "2g", 0, 0.5, 0.2807], ["Au", "2g", 0, 0.5, 0.7172], ["Pb", "1b", 0.5, 0.5, 0], ["Ge", "1d", 0, 0, 0.5]], "relaxed_in": "r²SCAN", "starting_structure": "a calculated one from the Open Quantum Materials Database"}, "ground_state": {"method": "r²SCAN", "program": "dft", "energy_above_hull_meV_per_atom": 0, "band_gap_eV": 0.0, "band_gap_with_spin_orbit_eV": 0.0, "magnetic_order": "none"}, "notes_on_the_results": {"notes": ["HSE06 with spin–orbit coupling wasn't run, since so plain a metal would have no gap with it either."]}, "run_times": {"this_property": ["HSE06 single point with band energies (8 atoms, 108 k-points, bands at 3 k-points): 16 s on 16 vCPUs (Intel Xeon)."]}}